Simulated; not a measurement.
{"formula": "Cs2Cd2O3", "space_group": "P2_1/c", "property": "band gap", "method": {"name": "HSE06, without phonons or spin–orbit coupling, but for the values that name the coupling", "program": "dft", "known_error": "In our tests on 31 oxides and halides of Zn, Cd, Ga, In, Ge, Sn or Sb, HSE06's gap was nearly always narrower than the measured one, by 0.55 eV on average."}, "structure": {"cell": {"a": 6.545, "b": 6.802, "c": 7.206, "beta": 115.4}, "sites": [["Cs", "4e", 0.1827, 0.1331, 0.419], ["Cd", "4e", 0.3366, 0.6166, 0.5779], ["O", "2a", 0, 0, 0], ["O", "4e", 0.4064, 0.6357, 0.2991]], "relaxed_in": "r²SCAN", "starting_structure": "a calculated one, made by putting other elements into a structure from the Materials Project or the Crystallography Open Database and relaxing it with the learned potential PET-OMat"}, "values": {"band_gap_eV": 2.12, "gap_type": "direct", "valence_top_at": "Γ", "conduction_bottom_at": "Γ", "least_direct_gap_eV": 2.12, "band_gap_with_spin_orbit_eV": 2.11}, "ground_state": {"method": "r²SCAN", "program": "dft", "energy_above_hull_meV_per_atom": 16, "band_gap_eV": 1.21, "magnetic_order": "none"}, "notes_on_the_results": {"notes": ["The gap with spin–orbit coupling is HSE06's, less the 0.01 eV that the coupling takes from the gap in r²SCAN on this structure."]}, "run_times": {"this_property": ["HSE06 single point (14 atoms, 48 k-points): 22 s on 16 vCPUs (Intel Xeon).", "r²SCAN+SOC single point with band energies (14 atoms, 36 k-points, with a search for the band edges over many further k-points): 15 s on 16 vCPUs (AMD EPYC).", "Together these used 9.9 vCPU-minutes.", "Of these, the runs added for a study of the band edges with spin–orbit coupling (methods run: r²SCAN+SOC) used 4.0 vCPU-minutes.", "A calculation may also rest on runs that weren't added for it."]}}